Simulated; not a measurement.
{"formula": "WMoO6", "space_group": "Amm2", "property": "vacancy", "of": {"defect": "Mo vacancy", "charge": 0}, "method": {"name": "r²SCAN supercell, relaxed in a fixed cell", "program": "dft", "known_error": "In 25 pure metals the vacancy's energy was 0.3 eV from the measured one on average and up to 1.1 eV off, and five vacancies other than O's in compounds with a gap were 0.2 to 1.1 eV too low; no alloy or metallic compound was checked, and of magnetic compounds only two oxides, whose O vacancies were 0.3 and 0.9 eV too high."}, "notes": ["Those differ slightly, which adds to the error of any difference between the runs, and can by itself fail a check.", "Only the neutral defect was calculated, though in a crystal with a gap a charged one may cost less.", "The values leave out spin–orbit coupling.", "The remaining notes are on the crystal's structure and ground state.", "The gap in r²SCAN is typically 20 to 30% too narrow, by our tests."], "structure": {"cell": {"a": 7.364, "b": 5.512, "c": 5.559}, "sites": [["W", "2a", 0, 0, 0], ["Mo", "2b", 0.5, 0, 0.1482], ["O", "4c", 0.2509, 0, 0.0693], ["O", "4d", 0, 0.2455, 0.7965], ["O", "4e", 0.5, 0.2443, 0.3425]], "relaxed_in": "r²SCAN", "starting_structure": "a calculated one from the Materials Project"}, "values": {"formation_energy_with_its_atom_put_in_its_element_eV": null, "element_as": null, "change_of_net_moment_muB": null}, "ground_state": {"method": "r²SCAN", "program": "dft", "energy_above_hull_meV_per_atom": 7, "magnetic_order": "none"}, "notes_on_the_results": {"notes": ["Its energy isn't settled. Of the 23 atoms over 5.3 Å away, it moves 3 by more than the 0.5 Å that is allowed. The largest such move is Mo's 0.67 Å, so the supercell may be too small for it, or the crystal unstable. In a supercell of 64 atoms that repeats every 10.7 Å, the calculation gave 11.96 eV for the vacancy, against bcc Mo (space group Im-3m). Relaxed again without the vacancy, the supercell stays 0.08 eV above the undistorted crystal, so the vacancy is set against the undistorted one, with only 0.05 eV taken off for that. A lone vacancy's energy in this crystal may be very different, so nothing here counts as a value. A learned potential (PET-OMat) finds the crystal itself ready to distort, which may be its own error, so DFT started from the undistorted crystal. There was no general search for other minima, and one may be lower. Six further starting structures for DFT had a new bond or two between the vacancy's anions. One of those gave the lowest form."]}, "run_times": {"this_property": ["The learned potential PET-OMat, relaxations of a supercell with a vacancy (63 atoms, 1 defect position): 1.8 min on 16 vCPUs (AMD EPYC).", "r²SCAN relaxation in a fixed cell, 11 runs (8 k-points): from 43 s (63 atoms, 10 steps) to 2.5 min (63 atoms, spin-polarised, 18 steps) on 16 vCPUs (AMD EPYC), summing to 17 min.", "r²SCAN single point, 4 runs (63 atoms, 8 k-points, spin-polarised): 6.8 to 9.1 min each on 16 vCPUs (AMD EPYC), summing to 31 min.", "r²SCAN single point, 2 runs (8 atoms): 6 s (64 k-points) and 9 s (128 k-points) on 4 vCPUs (AMD EPYC).", "r²SCAN single point, 12 runs: from 28 s to 2.1 min (both of those: 63 atoms, 8 k-points, spin-polarised) on 16 vCPUs (AMD EPYC), summing to 9.8 min.", "Together these used 16 vCPU-hours.", "Its runs, timed or not, include those on the perfect crystal, but not any shared ones behind its element's energy."]}}